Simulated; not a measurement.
{"formula": "YMnPdSi2", "space_group": "I-4m2", "property": "magnetic ground state among collinear orders", "method": {"name": "r²SCAN", "program": "dft", "known_error": "On metals of V to Ni other than oxides and halides in our tests, it told rightly whether a magnet has a net moment or is an antiferromagnet in 82 of 96, made strong magnets' net moments 14% too large on average, and gave moments to 13 of 22 that have no magnetic order. Its competing phases and elements may have used any of our builds. Put on one zero, their energies agreed within 0.13 meV per atom in nine of ten, but about one magnetic run in fifty ended in another state."}, "notes": ["The moments are spins alone, and a site's is that within a sphere whose radius is about 0.4 of its atom's shortest bond.", "Plain r²SCAN's moments in the antiferromagnetic metals that we tested were about right where the measured ones are large, but 1 to 2 μB too high where those are about 2 μB or less. Plain r²SCAN also gives moments, small or large, to many metals that have no magnetic order."], "caution": "Some of these results are doubtful; see the notes after them.", "values": {"magnetic_order": "antiferromagnetic", "kind_of_order_is_decided_in_this_method": true, "net_moment_μB_per_formula_unit": 0.0, "site_moments_μB": {"Mn": [3.54, -3.54], "Pd": [0.06, -0.06], "Si": [0.05, -0.05, 0.0]}, "list_of_orders": [{"order": "the ground state's order (spins opposed in half of the Mn–Mn pairs at 4.06 Å, half at 5.74 Å and 1/4 at 5.91 Å)", "energy_meV_per_magnetic_atom": -24}, {"order": "spins opposed in 1/4 of the Mn–Mn pairs at 4.06 Å, half at 5.74 Å and 1/4 at 5.91 Å", "energy_meV_per_magnetic_atom": -7.9}, {"order": "spins opposed in half of the Mn–Mn pairs at 4.06 Å, all at 5.74 Å and half at 5.91 Å", "energy_meV_per_magnetic_atom": -2.3}, {"order": "spins opposed in 3/4 of the Mn–Mn pairs at 4.06 Å, half at 5.74 Å and half at 5.91 Å", "energy_meV_per_magnetic_atom": -0.2}, {"order": "parallel spins", "energy_meV_per_magnetic_atom": 0}, {"order": "spins opposed in all of the Mn–Mn pairs at 4.06 Å, none at 5.74 Å and half at 5.91 Å", "energy_meV_per_magnetic_atom": 17.7}]}, "structure": {"cell": {"a": 4.039, "c": 10.401}, "sites": [["Y", "2a", 0, 0, 0], ["Mn", "2c", 0, 0.5, 0.25], ["Pd", "2d", 0, 0.5, 0.75], ["Si", "4e", 0, 0, 0.3873]], "relaxed_in": "r²SCAN", "starting_structure": "a calculated one from the Open Quantum Materials Database"}, "ground_state": {"method": "r²SCAN", "program": "dft", "energy_above_hull_meV_per_atom": 0}, "notes_on_the_results": {"notes": ["By their coarse meshes of k-points, the list's energies can be several meV off.", "Spins are opposed in half of the Mn–Mn pairs at 4.04 Å and in half at 5.71 Å. The spins form (110) layers 2.9 Å apart, two up and two down.", "This is the lowest state found from seven collinear starts. The list's distances and energies, per Mn, are from rougher runs with fewer k-points, on the structure relaxed from parallel spins. With the two compared states relaxed and with the full k-points, this state lies 30 meV per Mn below parallel spins. The list leaves out further states, from +86 up.", "In its magnetic order, a distortion strains the crystal by up to 0.5%, which is averaged out in the structure that is given."]}}